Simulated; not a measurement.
{"formula": "Zn2Mn9O13", "space_group": "P-1", "property": "altermagnetism and spin splitting", "method": {"name": "r²SCAN+U (U = 1.7 eV on Mn)", "program": "dft", "known_error": "Its classing of a given order agreed with a second analysis for all 137 antiferromagnets in our tests, so it is as sure as the calculated order and structure."}, "notes": ["The remaining notes are on the crystal's structure and ground state.", "In our tests on oxides, the gap in r²SCAN with a U missed measured ones by 0.5 eV on average, and was about as often too wide as too narrow.", "r²SCAN+U can choose the wrong magnetic order, or give one to a crystal that really has none."], "caution": "The crystal's structure or ground state is in some doubt; see the notes after the results.", "values": {"is_altermagnet": false, "largest_spin_moment_within_a_sphere_μB": 4.04}, "structure": {"cell": {"a": 3.209, "b": 4.966, "c": 17.709, "alpha": 97.74, "beta": 94.74, "gamma": 93.18}, "sites": [["Zn", "2i", -0.1973, 0.5216, 0.2735], ["Mn", "1a", 0, 0, 0], ["Mn", "2i", 0.2013, 0.302, 0.5391], ["Mn", "2i", 0.3578, 0.5281, 0.9148], ["Mn", "2i", 0.2592, -0.0169, 0.1829], ["Mn", "2i", 0.324, 0.0856, 0.3677], ["O", "1f", 0.5, 0, 0.5], ["O", "2i", 0.2008, 0.1837, 0.6381], ["O", "2i", 0.2658, 0.279, 0.8164], ["O", "2i", 0.094, 0.2187, 0.1003], ["O", "2i", 0.1847, 0.4271, 0.4403], ["O", "2i", 0.3886, 0.7374, 0.0241], ["O", "2i", 0.2822, 0.2884, 0.2741]], "relaxed_in": "r²SCAN+U (U = 1.7 eV on Mn)", "starting_structure": "a calculated one from the Materials Project"}, "ground_state": {"method": "r²SCAN+U", "program": "dft", "energy_above_hull_meV_per_atom": 35, "magnetic_order": "antiferromagnetic"}, "notes_on_the_results": {"notes": ["In the calculated order, spins are opposed in all of the Mn2–Mn2 pairs at 2.86 Å and in none of the Mn1–Mn3 pairs at 2.95 Å. An element's sites are numbered as they come in the structure. The real crystal's pattern can be another.", "It isn't an altermagnet, since a translation takes one spin's atoms to the other's, which makes the two spins' bands the same at every k-point. None of the orders that were searched is one.", "The remaining notes are on the crystal's structure and ground state.", "The crystal's relaxation moved far from the starting structure."]}}